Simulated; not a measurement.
{"material": "amorphous Ge₄₂S₃₅Se₂₃", "family": "infrared chalcogenide glasses", "design": {"base": "Ge", "second": "Se", "second_percent": 23, "third": "S", "third_percent": 35, "fourth": null, "fourth_percent": 0}, "nominal_atomic_percent": {"Ge": 42.0, "S": 35.0, "Se": 23.0}, "method": "One cell of this glass, which learned potentials quenched from the melt and DFT then relaxed. One cell's values scatter about the glass's. The melts were cooled under a load, which was chosen to bring six trial glasses near their measured densities. So fast a quench leaves more disorder than a real glass has, and the composition may really crystallise or unmix. VASP then calculated the cells in r²SCAN+rVV10 at one k-point, without spin. A cell counts as relaxed if no force is over 0.15 eV/Å. A learned potential proposes how the ions follow a strain or a field, and directions in which it slides are pinned. That can leave one cell's modulus a fifth too high. The moduli are Voigt's averages, an upper bound. Neighbours are counted within 0.4 Å of the sum of their covalent radii but not across four-membered rings, and their means are over the atoms. The mean bond length averages each kind of bond's median. The formation energy is from the elements' crystals and molecules, whose runs had their own cutoff and k-meshes, with no correction. The electrons' responses are plain r²SCAN's. The spectrum is of independent electrons on a finer mesh, with the empty bands raised by HSE06's shift. Tauc's line is fitted where α is 100,000 to 400,000 per cm. The index is at 1550 nm, from that spectrum alone. The index leaves out the defects' absorption, below the Tauc gap or under 0.25 eV in r²SCAN. A nearly gapless cell's index can be a fifth from the others'.", "check_against_measurements": {"summary": "Against measurements on chalcogenide films and glasses, this method's mean error, and its root-mean-square error in a change, were: density 3% low and 4% (32 cases, and 1 with no value); Young's modulus 14% low and 20% (32 cases); index 7% high and 11% (18 cases); dielectric constant κ 4% high and 24% (8 cases, and 2 with no value); Tauc gap 22% low and 29% (27 cases). Over amorphous materials of all sorts, they were 1% high and 2% for 50 bond lengths, and 1% high and 13% for 53 coordination numbers. Between like materials the Tauc gap did no better than predicting no change. There were too few cases to judge dielectric constant κ. No formation energy or thermal conductivity was compared.", "properties": {"density": {"bar": "met", "least_change_taken_as_resolved": "10%"}, "Young's modulus": {"bar": "missed, with an error in a change of 20%, against a bar of 13% and 44% for predicting no change", "least_change_taken_as_resolved": "22%"}, "refractive index": {"bar": "missed, with an error in a change of 11%, against a bar of 3.5% and 22% for predicting no change", "least_change_taken_as_resolved": "13%"}, "mean bond length": {"bar": "missed, with an error in a change of 2.7% among films, against a bar of 2% and 22% for predicting no change", "least_change_taken_as_resolved": "4%"}, "mean coordination number": {"bar": "missed, with an error in a change of 13% (15% among films), against a bar of 10% and 69% for predicting no change", "least_change_taken_as_resolved": "17%"}}, "failed": {"Tauc gap, between like materials": "an error in a change of 29%, against a bar of 9% and 24% for predicting no change"}}, "atoms_in_the_cell": {"Ge": 42, "S": 35, "Se": 23}, "density_g_per_cm3": 3.677, "youngs_modulus_gpa": 19.45, "mean_coordination": 2.78, "mean_bond_length_angstrom": 2.341, "formation_energy_ev_per_atom": -0.213, "static_dielectric_constant": 10.984, "refractive_index": 2.567, "tauc_gap_ev": 1.646, "bulk_modulus_gpa": 14.789, "shear_modulus_gpa": 7.593, "electronic_dielectric_constant": 6.327, "hse06_gap_between_levels_at_gamma_ev": 1.993, "failures": [], "structure_from_the_learned_potential": {"cubic_cell_side_angstrom": 13.832, "positions_angstrom": {"Ge": [[10.771, 7.811, 3.873], [6.084, 7.401, 12.475], [4.598, 8.442, 6.831], [8.93, 11.685, 8.196], [1.438, 3.723, 12.051], [0.417, 1.679, 5.695], [4.228, 10.364, 4.101], [7.706, 1.367, 4.271], [7.715, 11.181, 12.417], [10.092, 11.716, 11.576], [6.842, 13.18, 5.68], [5.553, 0.793, 12.827], [12.609, 6.412, 12.247], [1.945, 1.101, 9.134], [12.208, 13.261, 7.44], [10.095, 6.404, 7.137], [1.656, 13.824, 13.226], [10.796, 9.404, 13.631], [3.046, 4.552, 4.729], [0.677, 2.293, 2.082], [2.297, 6.546, 3.21], [1.83, 4.607, 8.09], [4.34, 2.462, 1.463], [8.203, 2.579, 7.315], [4.14, 6.668, 9.66], [2.323, 8.791, 4.354], [11.558, 13.152, 1.0], [10.734, 2.68, 2.533], [6.646, 0.27, 9.415], [0.597, 11.499, 5.689], [9.087, 4.701, 4.673], [8.585, 13.821, 1.434], [11.588, 3.962, 10.602], [13.715, 11.277, 10.713], [4.122, 8.952, 1.005], [5.152, 5.249, 7.972], [0.446, 8.434, 0.81], [7.098, 3.531, 10.712], [8.788, 6.345, 12.691], [11.063, 9.656, 6.361], [2.845, 12.247, 6.628], [2.57, 11.858, 9.532]], "S": [[12.721, 10.9, 7.311], [4.687, 5.871, 11.665], [4.945, 9.271, 12.773], [1.807, 11.91, 12.139], [0.295, 13.186, 9.061], [2.416, 8.72, 6.602], [9.558, 4.577, 2.508], [11.063, 9.613, 11.469], [5.805, 9.857, 5.661], [5.384, 10.364, 2.171], [3.58, 12.464, 4.418], [11.804, 6.29, 10.219], [0.83, 1.48, 11.845], [0.386, 9.906, 4.129], [1.519, 9.926, 9.656], [2.318, 0.721, 6.749], [0.26, 6.691, 2.141], [7.2, 3.506, 5.077], [7.148, 6.451, 0.371], [0.48, 7.808, 12.471], [9.113, 12.945, 6.416], [8.721, 6.862, 5.101], [12.886, 4.221, 12.699], [10.271, 10.053, 4.373], [7.56, 13.608, 13.095], [5.146, 6.379, 6.052], [4.846, 0.488, 10.742], [7.099, 1.598, 2.128], [12.804, 3.469, 2.887], [5.479, 2.932, 13.281], [7.906, 7.749, 11.19], [1.942, 6.401, 9.458], [2.105, 9.889, 1.117], [3.8, 3.494, 7.946], [10.467, 12.596, 9.512]], "Se": [[6.815, 11.76, 9.243], [12.512, 9.977, 1.313], [12.148, 7.564, 6.088], [9.352, 9.361, 7.989], [10.516, 1.627, 0.457], [2.052, 3.627, 0.678], [7.462, 4.788, 8.437], [10.738, 4.143, 6.234], [10.829, 6.942, 0.094], [13.143, 13.34, 4.853], [8.524, 1.543, 10.046], [10.131, 1.17, 4.224], [1.039, 5.185, 5.97], [0.28, 3.064, 8.979], [5.963, 1.148, 7.321], [4.083, 6.695, 1.579], [5.022, 8.794, 9.146], [9.23, 4.143, 12.018], [8.868, 10.313, 0.713], [2.156, 2.04, 3.872], [3.855, 0.002, 0.562], [0.314, 13.782, 1.443], [11.817, 13.134, 12.409]]}}, "structure_relaxed_by_dft": {"cubic_cell_side_angstrom": 13.933, "positions_angstrom": {"Ge": [[10.902, 7.781, 4.051], [6.226, 7.724, 12.395], [4.462, 8.576, 6.857], [9.065, 11.832, 8.418], [1.397, 3.71, 11.886], [0.395, 1.739, 5.61], [4.213, 10.507, 4.091], [7.909, 1.314, 4.328], [7.663, 10.761, 12.308], [10.06, 11.373, 11.665], [7.076, 13.31, 5.832], [5.576, 1.018, 12.94], [12.847, 6.27, 12.435], [2.1, 1.065, 9.08], [12.439, 13.361, 7.577], [10.18, 6.39, 7.333], [1.728, 0.103, 13.364], [11.17, 9.162, 13.734], [3.063, 4.564, 4.752], [0.612, 2.373, 1.93], [2.408, 6.634, 3.291], [1.896, 4.598, 8.12], [4.215, 2.729, 1.434], [8.247, 2.566, 7.418], [4.149, 6.76, 9.674], [2.315, 8.924, 4.337], [10.349, 12.186, 1.424], [10.74, 2.749, 2.399], [6.686, 0.317, 9.577], [0.654, 11.586, 5.754], [9.186, 4.702, 4.791], [8.653, 0.218, 1.078], [11.552, 4.039, 10.542], [13.696, 11.58, 11.081], [4.216, 8.924, 1.071], [5.195, 5.387, 7.971], [0.551, 8.331, 0.852], [7.244, 3.622, 10.829], [9.26, 6.86, 12.218], [11.194, 9.748, 6.494], [2.948, 12.478, 6.587], [2.515, 11.663, 9.889]], "S": [[12.866, 10.978, 7.416], [4.954, 6.04, 11.61], [4.78, 9.353, 12.898], [1.805, 12.013, 12.402], [0.514, 13.201, 9.077], [2.288, 8.788, 6.599], [9.564, 4.657, 2.617], [11.377, 9.466, 11.55], [5.684, 10.061, 5.769], [5.444, 10.402, 2.216], [3.529, 12.613, 4.307], [12.106, 6.353, 10.365], [1.079, 1.404, 11.73], [0.367, 10.037, 4.14], [1.109, 9.935, 10.133], [2.334, 0.823, 6.648], [0.356, 6.667, 2.294], [7.305, 3.448, 5.129], [7.495, 6.727, 13.866], [0.771, 7.483, 12.707], [9.287, 13.212, 6.713], [8.809, 6.849, 5.327], [12.966, 4.023, 12.624], [10.484, 10.071, 4.451], [7.428, 13.762, 13.099], [5.105, 6.542, 6.052], [4.851, 0.657, 10.841], [7.033, 1.305, 2.274], [12.818, 3.554, 2.733], [5.534, 3.15, 13.43], [7.637, 8.732, 10.991], [1.953, 6.383, 9.498], [2.185, 9.81, 1.271], [3.904, 3.576, 7.915], [10.627, 12.577, 9.812]], "Se": [[6.906, 11.881, 9.454], [12.861, 10.061, 1.145], [12.237, 7.615, 6.291], [9.402, 9.507, 8.058], [10.295, 1.9, 0.306], [1.98, 3.741, 0.546], [7.478, 4.853, 8.455], [10.863, 4.153, 6.333], [11.242, 6.781, 0.241], [13.219, 13.448, 5.006], [8.59, 1.558, 10.138], [10.297, 1.207, 4.14], [1.058, 5.196, 6.016], [0.418, 3.005, 9.046], [6.026, 1.148, 7.418], [4.276, 6.678, 1.722], [4.796, 8.966, 9.153], [9.36, 4.332, 11.913], [9.083, 10.035, 0.611], [2.102, 2.125, 3.76], [3.89, 0.217, 0.604], [0.107, 0.178, 1.173], [11.179, 12.858, 13.121]]}}, "run_times": ["melt and quench on a learned NEP in LAMMPS, and an anneal on PET-MAD-S 1.6, 6 runs (100 atoms): 811 to 1,187 s each on 4 vCPUs (AMD EPYC, Intel Xeon).", "r²SCAN+rVV10 relaxation in VASP, 6 runs (100 atoms): 498 to 3,436 s each on 16 vCPUs (AMD EPYC, Intel Xeon).", "r²SCAN response to a field in VASP, 4 runs (100 atoms): 1,685 to 3,660 s each on 16 vCPUs (AMD EPYC).", "r²SCAN+rVV10 force constants in VASP, 4 runs (100 atoms): 499 to 852 s each on 16 vCPUs (AMD EPYC).", "r²SCAN+rVV10 elastic constants in VASP, 6 runs (100 atoms): 751 to 1,366 s each on 16 vCPUs (AMD EPYC, Intel Xeon).", "HSE06 levels in VASP, 4 runs (100 atoms): 192 to 234 s each on 16 vCPUs (AMD EPYC).", "r²SCAN optical spectrum in VASP, 4 runs (100 atoms): 393 to 690 s each on 16 vCPUs (AMD EPYC, Intel Xeon)."]}